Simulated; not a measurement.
{"formula": "Sc2FeGa3", "space_group": "P6_3/mmc", "property": "plasma frequency and Fermi velocity", "method": {"name": "r²SCAN", "program": "The DFT code and BoltzTraP2 26.3.1", "known_error": "In our tests on 28 metals, its plasma frequencies missed the measured ones by 13% in the median and were mostly too high, most of all in the magnets Fe and FeSn, at 1.7 and 2.6 times the measured."}, "notes": ["BoltzTraP2 interpolated the bands from 630 irreducible k-points. The sums over the Fermi surface are at 300 K, without spin–orbit coupling, averaged over magnetic domains. The plasma frequency is Drude's, unscreened. All electrons are taken to have one mean free path λ, which isn't calculated. Correlations that make electrons heavier are left out.", "These are the figures of the magnetic order that is given, and can change much with that order.", "The remaining notes are on the crystal's structure and ground state.", "r²SCAN puts the magnetic metals Cr, Fe and Co too low in energy beside many of their compounds, so one that has been made can seem unstable, most of all where that element is among its competing phases.", "r²SCAN can give a metal moments that are too large, or that the real one lacks, and can choose the wrong order."], "caution": "The crystal's structure or ground state is in some doubt; see the notes after the results.", "structure": {"cell": {"a": 5.259, "c": 8.262}, "sites": [["Sc", "4f", "1/3", "2/3", 0.0558], ["Fe", "2a", 0, 0, 0], ["Ga", "6h", 0.8326, 0.6652, 0.25]], "relaxed_in": "r²SCAN", "starting_structure": "a calculated one from the Alexandria database"}, "values": {"plasma_frequency_eV": 2.0, "rms_fermi_velocity_1e5_m_per_s": 2.07, "resistivity_times_mean_free_path_1e-16_ohm_m2": 27.8, "lowest_plasma_frequency_eV": 1.99, "highest_plasma_frequency_eV": 2.0, "resistivity_times_mean_free_path_along_best_axis_1e-16_ohm_m2": 27.3, "resistivity_times_mean_free_path_along_worst_axis_1e-16_ohm_m2": 28.1}, "ground_state": {"method": "r²SCAN", "program": "dft", "energy_above_hull_meV_per_atom": 42, "magnetic_order": "antiferromagnetic"}, "notes_on_the_results": {"notes": ["The plasma frequency is 2.00 eV in the ab plane and 1.99 along c, with a root mean square of 2.00. On their own k-mesh, these sums have 0.59 states per eV and atom at the Fermi level.", "The resistivity times λ is 28.1 × 10⁻¹⁶ Ω m² in the ab plane and 27.3 along c, with a harmonic mean of 27.8.", "The remaining notes are on the crystal's structure and ground state.", "In its magnetic order, a distortion strains the crystal by up to 0.6% and shifts atoms by up to 0.02 Å, which is averaged out in the structure that is given."]}, "run_times": {"this_property": ["r²SCAN single point with band energies, 8 runs (24 atoms, 224 k-points, spin-polarised): from 52 s (bands at 45 k-points) to 2.3 min (bands at 320 k-points) on 16 vCPUs (AMD EPYC), summing to 13 min.", "BoltzTraP2, band interpolation and Boltzmann transport, 4 runs (24 atoms): from 4 s (26 bands, 45 irreducible k-points) to 7 s (28 bands, 630 irreducible k-points) on 4 vCPUs (AMD EPYC), summing to 20 s.", "Together these used 3.6 vCPU-hours."]}}